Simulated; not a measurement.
{"formula": "Ca3Fe2Re2O12", "space_group": "P1", "property": "electric field gradients and quadrupole couplings", "method": {"name": "r²SCAN+U (U = 2.5 eV on Fe)", "program": "dft", "known_error": "In our tests on 74 crystals, none a known magnet or with a U, 83 quadrupole couplings lay typically 10% from the measured ones, but small ones can be far off, and in four salts with nearly degenerate d orbitals Fe's Mössbauer splittings were mostly 1.6 to 3 times too large."}, "notes": ["The gradients are for atoms at rest. Vzz is the tensor's principal value of largest size. A coupling is the size of eQVzz/h, for the isotope's tabulated quadrupole moment Q (Stone, IAEA, INDC(NDS)-0833, 2021). A site's number counts its element's sites in the structure's order. The gradients are calculated with harder PAW data than usual, which can change the gradients at elements other than Re by about a tenth.", "Spin–orbit coupling is left out, which can move the gradients at and beside Re. In our tests it moved some heavy elements' by next to nothing, and Bi's in Bi₂Se₃ by over half.", "The gradients are those of the magnetic state, whose order, uneven filling of the orbitals or slight distortion can give a site a gradient or an asymmetry that the structure's symmetry forbids. Where it makes a site's atoms differ, the largest is given. An NQR line leaves out the hyperfine field of that order, which would split it.", "The remaining notes are on the crystal's structure and ground state.", "In our tests on oxides, the gap in r²SCAN with a U missed measured ones by 0.5 eV on average, and was about as often too wide as too narrow.", "With spin–orbit coupling a gap in r²SCAN+U is usually too narrow, so it needn't be nearer the real one than the gap without.", "r²SCAN+U can choose the wrong magnetic order, or give one to a crystal that really has none."], "caution": "Some of these results are doubtful; see the notes after them.", "structure": {"cell": {"a": 5.359, "b": 5.487, "c": 7.716, "alpha": 90.3, "beta": 90.22, "gamma": 89.65}, "sites": [["Ca", "1a", 0, 0, 0], ["Ca", "1a", 0.0168, 0.1062, 0.5056], ["Ca", "1a", 0.5246, 0.4927, 0.0032], ["Fe", "1a", 0.0106, 0.5503, 0.7468], ["Fe", "1a", 0.5156, 0.0365, 0.2551], ["Re", "1a", 0.0179, 0.5549, 0.258], ["Re", "1a", 0.5048, 0.0424, 0.7442], ["O", "1a", 0.1013, 0.5724, 0.013], ["O", "1a", 0.1836, 0.8486, 0.2885], ["O", "1a", 0.2111, 0.8614, 0.7162], ["O", "1a", 0.2907, 0.3538, 0.2848], ["O", "1a", 0.315, 0.3198, 0.7102], ["O", "1a", 0.428, 0.0743, 0.9892], ["O", "1a", 0.5913, 0.0197, 0.5158], ["O", "1a", 0.6973, 0.7728, 0.8056], ["O", "1a", 0.732, 0.7502, 0.195], ["O", "1a", 0.7956, 0.2444, 0.7912], ["O", "1a", 0.818, 0.2761, 0.207], ["O", "1a", 0.9359, 0.5367, 0.4855]], "relaxed_in": "r²SCAN+U (U = 2.5 eV on Fe)", "starting_structure": "a calculated one from the Materials Project"}, "values": {"sites": {"Ca1": {"Vzz_1e21_V_per_m2": -1.33, "asymmetry": 0.43, "isotope": "43Ca", "quadrupole_coupling_size_MHz": 1.32, "highest_NQR_line_MHz": 0.277}, "Ca2": {"Vzz_1e21_V_per_m2": 1.35, "asymmetry": 0.86, "isotope": "43Ca", "quadrupole_coupling_size_MHz": 1.34, "highest_NQR_line_MHz": 0.264}, "Ca3": {"Vzz_1e21_V_per_m2": -2.54, "asymmetry": 0.23, "isotope": "43Ca", "quadrupole_coupling_size_MHz": 2.51, "highest_NQR_line_MHz": 0.535}, "Fe1": {"Vzz_1e21_V_per_m2": 15.8, "asymmetry": 0.59}, "Fe2": {"Vzz_1e21_V_per_m2": 15.9, "asymmetry": 0.13}, "Re1": {"Vzz_1e21_V_per_m2": 8.54, "asymmetry": 0.72, "Vzz_axis": "at 82° to its shortest bond (to O)", "isotope": "187Re", "quadrupole_coupling_size_MHz": 400, "highest_NQR_line_MHz": 111}, "Re2": {"Vzz_1e21_V_per_m2": 16.0, "asymmetry": 0.84, "Vzz_axis": "towards a neighbouring O", "isotope": "187Re", "quadrupole_coupling_size_MHz": 751, "highest_NQR_line_MHz": 204}, "O1": {"Vzz_1e21_V_per_m2": 4.11, "asymmetry": 0.4, "isotope": "17O", "quadrupole_coupling_size_MHz": 2.54, "highest_NQR_line_MHz": 0.74}, "O2": {"Vzz_1e21_V_per_m2": 3.46, "asymmetry": 0.28, "isotope": "17O", "quadrupole_coupling_size_MHz": 2.14, "highest_NQR_line_MHz": 0.633}, "O3": {"Vzz_1e21_V_per_m2": 4.12, "asymmetry": 0.43, "isotope": "17O", "quadrupole_coupling_size_MHz": 2.55, "highest_NQR_line_MHz": 0.739}, "O4": {"Vzz_1e21_V_per_m2": -2.71, "asymmetry": 0.68, "isotope": "17O", "quadrupole_coupling_size_MHz": 1.68, "highest_NQR_line_MHz": 0.468}, "O5": {"Vzz_1e21_V_per_m2": 2.22, "asymmetry": 0.93, "isotope": "17O", "quadrupole_coupling_size_MHz": 1.37, "highest_NQR_line_MHz": 0.367}, "O6": {"Vzz_1e21_V_per_m2": 4.26, "asymmetry": 0.7, "isotope": "17O", "quadrupole_coupling_size_MHz": 2.64, "highest_NQR_line_MHz": 0.734}, "O7": {"Vzz_1e21_V_per_m2": -2.75, "asymmetry": 0.93, "isotope": "17O", "quadrupole_coupling_size_MHz": 1.7, "highest_NQR_line_MHz": 0.455}, "O8": {"Vzz_1e21_V_per_m2": -3.14, "asymmetry": 0.69, "isotope": "17O", "quadrupole_coupling_size_MHz": 1.94, "highest_NQR_line_MHz": 0.541}, "O9": {"Vzz_1e21_V_per_m2": 5.21, "asymmetry": 0.04, "isotope": "17O", "quadrupole_coupling_size_MHz": 3.22, "highest_NQR_line_MHz": 0.967}, "O10": {"Vzz_1e21_V_per_m2": 4.93, "asymmetry": 0.43, "isotope": "17O", "quadrupole_coupling_size_MHz": 3.05, "highest_NQR_line_MHz": 0.886}, "O11": {"Vzz_1e21_V_per_m2": 4.12, "asymmetry": 0.39, "isotope": "17O", "quadrupole_coupling_size_MHz": 2.55, "highest_NQR_line_MHz": 0.743}, "O12": {"Vzz_1e21_V_per_m2": -1.94, "asymmetry": 0.99, "isotope": "17O", "quadrupole_coupling_size_MHz": 1.2, "highest_NQR_line_MHz": 0.318}}}, "ground_state": {"method": "r²SCAN+U", "program": "dft", "energy_above_hull_meV_per_atom": 29, "magnetic_order": "antiferromagnetic"}, "notes_on_the_results": {"notes": ["By Löwdin's projections, Re1's d orbitals hold 4.53 electrons, and dxy + dx²−y² − (dxz + dyz)/2 − dz² is +0.04, with z along the axis of Vzz; Re2's d orbitals hold 4.54 electrons, and dxy + dx²−y² − (dxz + dyz)/2 − dz² is +0.01, with z along the axis of Vzz. These counts move charge from anions to cations, so they compare only between sites with like neighbours, and to about 0.03 electron. A positive imbalance makes Vzz more positive, but uneven p orbitals, which aren't counted, often outweigh it.", "Where the asymmetry is near 1, Vzz's sign and axis say little.", "The remaining notes are on the crystal's structure and ground state.", "The electrons with a U may settle in several states, and this is the lowest that a search found in this cell.", "The ground state's band edges weren't searched for again with spin–orbit coupling, so its gap with that may be too wide."]}, "run_times": {"this_property": ["r²SCAN+U single point with electric field gradients (38 atoms, 96 k-points, spin-polarised, 800 eV cutoff): 9.0 min on 16 vCPUs (Intel Xeon).", "r²SCAN+U single point (38 atoms, 96 k-points, spin-polarised): 4.2 min on 16 vCPUs (Intel Xeon).", "Together these used 3.5 vCPU-hours."]}}